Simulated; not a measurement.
{"material": "amorphous Al₂Ti₂O₇ on monolayer WS₂", "family": "amorphous insulators on monolayer channels", "design": {"channel": "WS2", "host": "Ti", "guest": "Al", "share": 0.5, "nitrogen": 0}, "what": "one periodic stack of amorphous Al₂Ti₂O₇ and monolayer WS₂, with two interfaces", "formula": "Al22Ti22W12H8O81S24", "method": "A stack is periodic, with one perfect trigonal prismatic sheet of 12 formula units between the two faces of a film of the insulator. The film was melted and quenched alone by the learned potential PET-MAD, with every mass set to 25 u, and four hydrogens on each face, which extra anions balance (two H₂O in an oxide). Restraints kept it within 21 Å, the anions apart, and each hydrogen on an anion near its face. That potential, with D3's dispersion, laid the sheet on the film and set the stack's height. Then r²SCAN+rVV10 relaxed its atoms for up to about eight steps at Γ, and r²SCAN at one other k-point lined up the sheet and the film's middle by the potentials at their atoms. The insulator's edges are medians over 6 cells of the glass alone, which PET-MAD quenched and r²SCAN relaxed. They are from PBE0 with 1/ε∞ of exact exchange, in one snapshot of PET-MAD's zero-point and 300 K vibrations. The sheet is cut from the 2H crystal, as r²SCAN+rVV10 relaxes that. Its edges are the free sheet's in HSE06, each moved as spin–orbit coupling moves r²SCAN's. The code is our DFT code, but for the crystal, the spin–orbit shifts and the glass's ε∞, which are VASP's.", "check_against_measurements": {"summary": "This method failed its check, against 20 barriers for holes by photoemission on MoS₂ and WS₂ of one or more layers. A change of insulator was 1.31 eV off (root mean square), where 0.5 was allowed and predicting no change gives 1.28. The values were 1.0 eV off, and the worst, one each of TiO₂ and ZnO, 2.5 eV. Three changes of channel on silica were 0.95 eV off, against 0.57. Six conduction edges by internal photoemission were from 0.4 eV too low to 1.4 eV too high. These figures are from before hydrogen was tethered to the anions in the melt. The channel's gap, which the barrier for electrons subtracts, is unchecked, as are the density, the permittivity and the bonds.", "properties": {}}, "caveats": ["The barriers rest on the dipoles of the film's faces, which the potential and the assumed amount of hydrogen set, and the standard errors leave that out. The potential feels no long-range field, and nothing keeps a film unpolarised. So a stack's barriers are for the film's middle, between faces whose own can differ by 2 eV. An insulator that is grown on a sheet may meet it quite differently, and its screening of the sheet's gap isn't included.", "A stack has a gap if r²SCAN gives it over 0.3 eV at its one k-point. The others are averaged in, and the mean is unsound if they are the majority.", "By our own rule, a cell is partly crystallised if its cations' strongest Bragg peak is over half a perfect crystal's. Glassy ones have 0.15 to 0.4 of it, and some lie between.", "The hybrid's gaps of these glasses can miss those of real films by about 2 eV either way. Silica's is 9.9 eV against a measured 8.9 (Afanas'ev and Stesmans, 2000).", "The quick quench leaves defects in some films, such as molecules of water, or silicon with under four anions."], "against_photoemission": "This very pair wasn't compared. In the check's Al₂O₃ on monolayer WS₂, the barrier for holes is 0.32 eV above one group's measured value. This design may miss by another amount.", "this_stack": {"electron_barrier_ev": 0.224, "hole_barrier_ev": 3.253, "r2scan_gap_at_one_k_point_ev": 1.313}, "mean_of_all_stacks": {"electron_barrier_ev": 0.71, "hole_barrier_ev": 2.771, "percent_with_a_gap": 100.0}, "partly_crystallised": false, "strongest_bragg_peak_of_the_cations": 0.189, "closest_pair_across_without_hydrogen": {"atoms": "S–O", "angstrom": 2.83}, "hydrogens_on_no_anion": 0, "oxygens_with_two_or_more_hydrogens": 0, "quench_ps": 14.4, "structure_from_learned_potential": {"lattice_angstrom": [[10.97, 0.0, 0.0], [-5.485, 9.5, 0.0], [0.0, 0.0, 23.942]], "sites_fractional": [["W", 0.1637, 0.6599, 0.0695], ["S", 0.8302, 0.3254, 0.0037], ["S", 0.83, 0.3258, 0.1339], ["W", 0.3306, 0.9936, 0.0694], ["S", 0.9978, 0.6605, 0.0042], ["S", 0.9965, 0.6585, 0.135], ["W", 0.1641, 0.1596, 0.0691], ["S", 0.832, 0.8248, 0.0044], ["S", 0.8295, 0.826, 0.1345], ["W", 0.33, 0.492, 0.0693], ["S", 0.9974, 0.1594, 0.0034], ["S", 0.9959, 0.1588, 0.1339], ["W", 0.497, 0.8257, 0.0686], ["S", 0.1643, 0.4937, 0.0038], ["S", 0.1636, 0.4927, 0.1344], ["W", 0.4971, 0.3259, 0.0687], ["S", 0.1638, 0.9925, 0.0042], ["S", 0.1648, 0.9941, 0.1349], ["W", 0.6643, 0.6586, 0.069], ["S", 0.3305, 0.3265, 0.0036], ["S", 0.3311, 0.3262, 0.1343], ["W", 0.8309, 0.992, 0.0682], ["S", 0.4965, 0.6583, 0.0045], ["S", 0.4977, 0.6596, 0.1341], ["W", 0.6637, 0.1592, 0.0689], ["S", 0.3301, 0.8269, 0.0042], ["S", 0.3321, 0.8273, 0.1343], ["W", 0.831, 0.4928, 0.0687], ["S", 0.4973, 0.1591, 0.0036], ["S", 0.4982, 0.1601, 0.1342], ["W", 0.9981, 0.8262, 0.07], ["S", 0.6645, 0.493, 0.0034], ["S", 0.6642, 0.4921, 0.1339], ["W", 0.997, 0.326, 0.0689], ["S", 0.6637, 0.9931, 0.0036], ["S", 0.6641, 0.9911, 0.1327], ["O", 0.8763, 0.578, 0.3314], ["O", 0.2082, 0.8127, 0.6994], ["Al", 0.1479, 0.3266, 0.4417], ["O", 0.3984, 0.4089, 0.6368], ["O", 0.653, 0.535, 0.8434], ["O", 0.9729, 0.2099, 0.417], ["O", 0.1797, 0.7318, 0.8053], ["O", 0.6986, 0.3169, 0.8045], ["O", 0.1204, 0.6132, 0.6201], ["O", 0.3318, 0.5745, 0.7035], ["Ti", 0.117, 0.5416, 0.5487], ["Ti", 0.5191, 0.7019, 0.7238], ["Al", 0.1317, 0.9801, 0.5563], ["O", 0.06, 0.496, 0.2957], ["Ti", 0.3881, 0.8999, 0.809], ["O", 0.412, 0.5408, 0.8755], ["Ti", 0.8206, 0.5417, 0.4027], ["Al", 0.636, 0.1589, 0.2976], ["Ti", 0.2228, 0.6061, 0.7649], ["Ti", 0.3079, 0.372, 0.7053], ["O", 0.6517, 0.0765, 0.6115], ["Al", 0.5196, 0.7312, 0.8693], ["Al", 0.2377, 0.2549, 0.3324], ["O", 0.1888, 0.4665, 0.815], ["O", 0.1269, 0.8121, 0.2793], ["O", 0.2155, 0.3269, 0.5079], ["O", 0.5649, 0.2715, 0.2954], ["O", 0.6432, 0.3972, 0.6746], ["Al", 0.9701, 0.9881, 0.7763], ["O", 0.2059, 0.6826, 0.4935], ["Ti", 0.052, 0.7384, 0.7503], ["Al", 0.4677, 0.4379, 0.8338], ["Al", 0.654, 0.0329, 0.5379], ["Al", 0.0984, 0.7664, 0.6339], ["O", 0.5019, 0.0075, 0.3346], ["O", 0.6605, 0.1133, 0.2314], ["O", 0.0834, 0.1031, 0.5763], ["O", 0.0285, 0.7893, 0.5673], ["Ti", 0.9987, 0.197, 0.5669], ["Ti", 0.0394, 0.4312, 0.6648], ["O", 0.6279, 0.4622, 0.3904], ["Ti", 0.4852, 0.9726, 0.4068], ["O", 0.3782, 0.2644, 0.8481], ["O", 0.4712, 0.2554, 0.466], ["Ti", 0.8487, 0.6531, 0.5385], ["Al", 0.5571, 0.4118, 0.6069], ["O", 0.603, 0.8361, 0.6741], ["Al", 0.4908, 0.1549, 0.5253], ["O", 0.8656, 0.8593, 0.8252], ["Al", 0.0518, 0.6489, 0.3124], ["Al", 0.7627, 0.582, 0.6751], ["O", 0.3211, 0.0066, 0.4104], ["O", 0.5451, 0.249, 0.5898], ["O", 0.1353, 0.3925, 0.6019], ["O", 0.2811, 0.1885, 0.7223], ["O", 0.4641, 0.0969, 0.6845], ["O", 0.8019, 0.897, 0.4294], ["O", 0.8563, 0.0008, 0.7301], ["O", 0.0862, 0.9923, 0.4793], ["O", 0.429, 0.4521, 0.7619], ["Al", 0.8242, 0.0643, 0.4438], ["Al", 0.7843, 0.4812, 0.8349], ["O", 0.237, 0.2437, 0.4074], ["O", 0.8871, 0.5017, 0.8914], ["Al", 0.2742, 0.1521, 0.7976], ["O", 0.2701, 0.115, 0.3082], ["Ti", 0.2822, 0.0169, 0.6967], ["O", 0.6639, 0.0534, 0.4273], ["Ti", 0.7416, 0.697, 0.7952], ["O", 0.7107, 0.143, 0.7167], ["O", 0.3952, 0.3976, 0.3112], ["Al", 0.669, 0.7688, 0.4792], ["Al", 0.4061, 0.7831, 0.5075], ["Ti", 0.1915, 0.923, 0.3405], ["O", 0.9432, 0.5353, 0.541], ["O", 0.9457, 0.6852, 0.6786], ["O", 0.8999, 0.2259, 0.8143], ["O", 0.0894, 0.2677, 0.315], ["O", 0.0556, 0.54, 0.7299], ["O", 0.8368, 0.0847, 0.5182], ["O", 0.1671, 0.4761, 0.4066], ["O", 0.1967, 0.9655, 0.6284], ["O", 0.3244, 0.0197, 0.7878], ["O", 0.4668, 0.9758, 0.5156], ["O", 0.8816, 0.415, 0.4199], ["Ti", 0.2759, 0.1187, 0.4528], ["Ti", 0.7567, 0.0251, 0.6762], ["O", 0.3894, 0.7849, 0.8765], ["O", 0.6839, 0.2115, 0.5141], ["O", 0.8059, 0.7812, 0.5209], ["O", 0.0702, 0.9137, 0.7505], ["Ti", 0.7236, 0.1733, 0.7935], ["O", 0.4072, 0.7833, 0.4282], ["O", 0.6881, 0.6633, 0.7187], ["Al", 0.9537, 0.8764, 0.4336], ["O", 0.1132, 0.3266, 0.7173], ["O", 0.7307, 0.4812, 0.4898], ["O", 0.6637, 0.5791, 0.2648], ["O", 0.4881, 0.4396, 0.5414], ["O", 0.9031, 0.1358, 0.6309], ["O", 0.865, 0.3577, 0.6492], ["Ti", 0.9817, 0.3236, 0.3507], ["O", 0.3433, 0.6141, 0.5491], ["O", 0.591, 0.8466, 0.519], ["O", 0.7265, 0.5797, 0.6016], ["Ti", 0.8385, 0.3762, 0.4952], ["O", 0.5844, 0.7279, 0.801], ["O", 0.5539, 0.6041, 0.4557], ["O", 0.8714, 0.6221, 0.7853], ["O", 0.1052, 0.1488, 0.8051], ["Al", 0.0707, 0.2913, 0.7911], ["O", 0.1611, 0.7288, 0.3717], ["Ti", 0.6379, 0.2173, 0.6525], ["O", 0.8085, 0.2311, 0.3275], ["O", 0.0014, 0.3614, 0.5129], ["O", 0.5715, 0.0157, 0.8251], ["Ti", 0.5713, 0.4342, 0.3139], ["O", 0.6646, 0.8213, 0.9098], ["O", 0.9172, 0.7034, 0.4427], ["O", 0.3034, 0.0812, 0.5282], ["O", 0.0488, 0.9273, 0.3694], ["Al", 0.2224, 0.6538, 0.4202], ["Al", 0.5576, 0.4485, 0.4672], ["Ti", 0.329, 0.4451, 0.5623], ["O", 0.4099, 0.7848, 0.7601], ["H", 0.3691, 0.1601, 0.2956], ["H", 0.1393, 0.4983, 0.2774], ["H", 0.7648, 0.6218, 0.2641], ["H", 0.7455, 0.1093, 0.2283], ["H", 0.7541, 0.866, 0.8908], ["H", 0.3139, 0.5065, 0.8624], ["H", 0.2975, 0.7181, 0.8908], ["H", 0.9126, 0.4321, 0.8997]]}, "structure_after_r2scan": {"lattice_angstrom": [[10.97, 0.0, 0.0], [-5.485, 9.5, 0.0], [0.0, 0.0, 23.942]], "sites_fractional": [["W", 0.1745, 0.6489, 0.0729], ["S", 0.8414, 0.3158, 0.0063], ["S", 0.8404, 0.3146, 0.1374], ["W", 0.3414, 0.9828, 0.0721], ["S", 0.0092, 0.6497, 0.0072], ["S", 0.0072, 0.6482, 0.1384], ["W", 0.1748, 0.1489, 0.0718], ["S", 0.8429, 0.8144, 0.0063], ["S", 0.8407, 0.8156, 0.1374], ["W", 0.3408, 0.4816, 0.0725], ["S", 0.0088, 0.1495, 0.0059], ["S", 0.0072, 0.1479, 0.1371], ["W", 0.5078, 0.8151, 0.0716], ["S", 0.1749, 0.483, 0.0068], ["S", 0.1738, 0.4812, 0.1381], ["W", 0.5076, 0.3154, 0.0715], ["S", 0.1743, 0.9817, 0.0065], ["S", 0.1753, 0.9831, 0.1379], ["W", 0.6747, 0.6488, 0.0717], ["S", 0.3409, 0.316, 0.0063], ["S", 0.3414, 0.3148, 0.1377], ["W", 0.8418, 0.9816, 0.0708], ["S", 0.5061, 0.6471, 0.007], ["S", 0.5084, 0.6491, 0.1376], ["W", 0.6741, 0.1487, 0.0717], ["S", 0.3399, 0.815, 0.0069], ["S", 0.3425, 0.8166, 0.1379], ["W", 0.8414, 0.4823, 0.072], ["S", 0.5074, 0.1486, 0.0059], ["S", 0.5081, 0.1498, 0.1371], ["W", 0.0084, 0.8156, 0.0726], ["S", 0.6749, 0.4823, 0.006], ["S", 0.6742, 0.4818, 0.1372], ["W", 0.0077, 0.3153, 0.0719], ["S", 0.6741, 0.9825, 0.0059], ["S", 0.6761, 0.9812, 0.1356], ["O", 0.8777, 0.597, 0.331], ["O", 0.2037, 0.8053, 0.6964], ["Al", 0.1312, 0.3354, 0.4469], ["O", 0.3913, 0.4064, 0.6334], ["O", 0.6504, 0.5301, 0.8419], ["O", 0.9641, 0.2157, 0.4156], ["O", 0.1797, 0.7262, 0.8009], ["O", 0.7002, 0.3158, 0.8042], ["O", 0.115, 0.6111, 0.6177], ["O", 0.3486, 0.5773, 0.7035], ["Ti", 0.1189, 0.5489, 0.5467], ["Ti", 0.5272, 0.7213, 0.7207], ["Al", 0.1248, 0.9816, 0.557], ["O", 0.0557, 0.5061, 0.2963], ["Ti", 0.3905, 0.8977, 0.8083], ["O", 0.4099, 0.5306, 0.8765], ["Ti", 0.8199, 0.5526, 0.4012], ["Al", 0.627, 0.1649, 0.2975], ["Ti", 0.225, 0.6011, 0.7606], ["Ti", 0.3094, 0.3669, 0.7056], ["O", 0.6598, 0.0877, 0.6095], ["Al", 0.5179, 0.7196, 0.8691], ["Al", 0.2344, 0.2679, 0.3349], ["O", 0.1905, 0.4677, 0.813], ["O", 0.133, 0.8271, 0.2798], ["O", 0.2014, 0.3084, 0.5114], ["O", 0.5674, 0.2872, 0.2925], ["O", 0.627, 0.3952, 0.6756], ["Al", 0.9758, 0.9899, 0.7699], ["O", 0.2049, 0.6958, 0.4935], ["Ti", 0.0506, 0.7324, 0.7489], ["Al", 0.4649, 0.4242, 0.8373], ["Al", 0.6517, 0.0427, 0.5362], ["Al", 0.0927, 0.7633, 0.6322], ["O", 0.4884, 0.0251, 0.3391], ["O", 0.6251, 0.0876, 0.2353], ["O", 0.0533, 0.084, 0.582], ["O", 0.0254, 0.7889, 0.5652], ["Ti", 0.0052, 0.2063, 0.5643], ["Ti", 0.0191, 0.4138, 0.6601], ["O", 0.6275, 0.4678, 0.3893], ["Ti", 0.4782, 0.9843, 0.4103], ["O", 0.3791, 0.2498, 0.8505], ["O", 0.4659, 0.2612, 0.4651], ["Ti", 0.8454, 0.6564, 0.536], ["Al", 0.5518, 0.4134, 0.6057], ["O", 0.6163, 0.8571, 0.6714], ["Al", 0.484, 0.1614, 0.5241], ["O", 0.8587, 0.8608, 0.816], ["Al", 0.0531, 0.6623, 0.3116], ["Al", 0.7591, 0.5781, 0.6737], ["O", 0.3092, 0.0124, 0.4148], ["O", 0.5414, 0.2513, 0.5891], ["O", 0.1387, 0.4038, 0.5977], ["O", 0.2809, 0.1796, 0.7196], ["O", 0.4633, 0.0905, 0.6827], ["O", 0.8011, 0.9024, 0.4325], ["O", 0.878, 0.0162, 0.7191], ["O", 0.0789, 0.9975, 0.4811], ["O", 0.414, 0.4259, 0.7666], ["Al", 0.8198, 0.0694, 0.4436], ["Al", 0.7852, 0.4815, 0.8344], ["O", 0.226, 0.2539, 0.4099], ["O", 0.9008, 0.5119, 0.8867], ["Al", 0.2791, 0.1501, 0.7961], ["O", 0.2703, 0.1301, 0.3114], ["Ti", 0.2799, 0.0099, 0.6954], ["O", 0.659, 0.0565, 0.428], ["Ti", 0.735, 0.6918, 0.7924], ["O", 0.7168, 0.1495, 0.7148], ["O", 0.3936, 0.4107, 0.3146], ["Al", 0.6664, 0.7741, 0.4809], ["Al", 0.4037, 0.7902, 0.5057], ["Ti", 0.1946, 0.9367, 0.3408], ["O", 0.9391, 0.5321, 0.5385], ["O", 0.9418, 0.6834, 0.6774], ["O", 0.9022, 0.2207, 0.81], ["O", 0.0848, 0.2754, 0.3146], ["O", 0.057, 0.5303, 0.7253], ["O", 0.8368, 0.0961, 0.5184], ["O", 0.1651, 0.4853, 0.4077], ["O", 0.1923, 0.9621, 0.6272], ["O", 0.3268, 0.0153, 0.7856], ["O", 0.4618, 0.9836, 0.514], ["O", 0.8815, 0.4256, 0.4167], ["Ti", 0.2661, 0.1306, 0.4545], ["Ti", 0.7697, 0.0453, 0.6714], ["O", 0.389, 0.7752, 0.8728], ["O", 0.6796, 0.2189, 0.5119], ["O", 0.7922, 0.7798, 0.5274], ["O", 0.0746, 0.9107, 0.7486], ["Ti", 0.7259, 0.1731, 0.7928], ["O", 0.4039, 0.7926, 0.4276], ["O", 0.6837, 0.6634, 0.7162], ["Al", 0.9545, 0.8853, 0.4323], ["O", 0.1231, 0.3282, 0.7167], ["O", 0.728, 0.483, 0.4879], ["O", 0.6592, 0.599, 0.2671], ["O", 0.4858, 0.4433, 0.5394], ["O", 0.925, 0.1993, 0.6328], ["O", 0.8486, 0.3769, 0.6485], ["Ti", 0.9756, 0.3297, 0.3491], ["O", 0.3401, 0.6129, 0.5426], ["O", 0.5879, 0.8553, 0.5187], ["O", 0.7242, 0.5729, 0.6003], ["Ti", 0.8372, 0.3805, 0.4917], ["O", 0.5752, 0.7201, 0.7988], ["O", 0.5555, 0.6112, 0.4551], ["O", 0.8677, 0.6188, 0.7829], ["O", 0.1096, 0.1471, 0.8022], ["Al", 0.0762, 0.2908, 0.7901], ["O", 0.158, 0.7389, 0.3722], ["Ti", 0.6329, 0.2233, 0.6522], ["O", 0.8013, 0.2374, 0.3261], ["O", 0.0127, 0.3712, 0.5053], ["O", 0.5755, 0.0123, 0.8226], ["Ti", 0.5692, 0.4468, 0.3126], ["O", 0.6657, 0.8027, 0.9082], ["O", 0.9096, 0.7112, 0.4459], ["O", 0.2972, 0.094, 0.5302], ["O", 0.0471, 0.9364, 0.3689], ["Al", 0.2197, 0.6628, 0.4196], ["Al", 0.5563, 0.454, 0.4649], ["Ti", 0.3265, 0.4452, 0.5611], ["O", 0.4114, 0.7925, 0.7547], ["H", 0.3674, 0.1746, 0.2969], ["H", 0.1248, 0.5017, 0.2728], ["H", 0.7594, 0.6424, 0.2615], ["H", 0.6715, 0.0332, 0.234], ["H", 0.7548, 0.8648, 0.8909], ["H", 0.3129, 0.4999, 0.8634], ["H", 0.2983, 0.7138, 0.8895], ["H", 0.8901, 0.4451, 0.9148]]}, "definitions": "The barrier for holes is the channel's valence edge less the insulator's, and that for electrons is the insulator's conduction edge less the channel's. By our own rule, the glass's valence edge passes over one filled level for every 20 anions, which in oxides usually puts it 0.2 to 0.7 eV under the highest, and with nitrogen can put it further. Its conduction edge passes over up to as many empty levels that are spread over fewer than ten atoms.", "run_times": ["r²SCAN and HSE06 on the channel in our DFT code, 2 runs (3 to 12 atoms): 22 to 28 s each on 16 vCPUs (AMD EPYC, Intel Xeon).", "melt, quench and vibrations of the glass with PET-MAD, 6 runs (110 atoms): 818 to 1,363 s each on 4 vCPUs (Intel Xeon).", "r²SCAN relaxation of the glass in our DFT code, 6 runs (110 atoms): 114 to 442 s each on 16 vCPUs (AMD EPYC, Intel Xeon).", "levels of the glass in our DFT code, once with HSE06 and twice with dielectric-dependent PBE0, 6 runs (110 atoms): 258 to 387 s each on 16 vCPUs (AMD EPYC, Intel Xeon).", "melt and quench of the film with PET-MAD, 16 runs (133 atoms): 1,042 to 1,941 s each on 4 vCPUs (Intel Xeon).", "relaxation of the sheet on the film with PET-MAD and D3, 16 runs (169 atoms): 486 to 918 s each on 4 vCPUs (AMD EPYC).", "r²SCAN+rVV10 relaxation of the stack in our DFT code, 16 runs (169 atoms): 56 to 456 s each on 16 vCPUs (AMD EPYC, Intel Xeon)."]}